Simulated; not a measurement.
{"formula": "Rb3Ag2PdBr9", "space_group": "P-3m1", "property": "optical response and colour of a metal", "method": {"name": "r²SCAN+rVV10", "program": "dft", "known_error": "In our tests on 21 metals, its reflectance near 633 nm missed the measured one by 4 percentage points in the median, but by 19 to 28 in copper, TiN and AuAl₂, and in an earlier test by 38 in VN."}, "notes": ["The spectrum is that of independent particles, without local fields or spin–orbit coupling. The free electrons' damping isn't calculated, but taken as 0.1 eV. The transitions between bands are smeared by 0.1 eV, and their lifetimes, which would smooth peaks and dips, are left out.", "A reflectance is a flat surface's at normal incidence, and the colour is that of its mirror reflection in daylight. They and ε are means over polarisations. The film is free-standing and has that mean ε, and the sunlight is AM1.5G. The sphere is far smaller than the wavelength, and a value for a range is a mean over photon energy.", "The lowest plasmon is taken as the first energy at which ε₁ rises through zero with an ε₂ under 2, or under 5 if that zero is sharp. The strongest peak of energy loss can lie far higher."], "caution": "The crystal's structure or ground state is in some doubt; see the notes after the results.", "values": {"unscreened_plasma_energy_of_free_electrons_eV": 1.71, "polarisation_of_plasmon_and_onset": "none, as they are those of the mean ε", "lowest_plasmon_eV": 2.37, "interband_onset_eV": null, "width_of_clear_window_above_plasmon_eV": 0.0, "reflectance_percent": {"450 nm": 9, "550 nm": 26, "633 nm": 37, "650 nm": 37}, "permittivity_at_633_nm": {"ε1": -1.4, "ε2": 3.4}, "interband_ε2": {"0.5 eV": 23, "0.75 eV": 22, "1 eV": 14, "1.25 eV": 8.3, "1.5 eV": 5.7, "2 eV": 3.1, "3 eV": 0.93, "5 eV": 1.4}, "plasmonic_quality_−ε1/ε2_at_633_nm": 0.42, "colour_CIELAB": {"L*": 58, "a*": 8, "b*": 37, "C*": 38}, "sunlight_absorbed_by_an_opaque_piece_percent": 63, "daylight_through_a_10_nm_film_percent": 80, "width_of_hyperbolic_range_eV": 0.0, "absorption_of_a_small_sphere_in_water_um2_per_um3": {"400 to 700 nm": 28, "700 to 1350 nm": 21}, "mean_interband_ε2_from_800_to_2500_nm": 14}, "structure": {"cell": {"a": 7.494, "c": 9.128}, "sites": [["Rb", "1a", 0, 0, 0], ["Rb", "2d", "1/3", "2/3", 0.3243], ["Ag", "2d", "1/3", "2/3", 0.8285], ["Pd", "1b", 0, 0, 0.5], ["Br", "3e", 0.5, 0, 0], ["Br", "6i", 0.1609, 0.8391, 0.66]], "relaxed_in": "r²SCAN+rVV10", "starting_structure": "a calculated one from the Alexandria database"}, "ground_state": {"method": "r²SCAN+rVV10", "program": "dft", "energy_above_hull_meV_per_atom": 8, "magnetic_order": "none"}, "notes_on_the_results": {"notes": ["The mean ε₁ first rises through zero at 0.35 eV, but with an ε₂ of 24 that is too damped to count as a plasmon. The lowest zero that is sharp, or has little loss, is the plasmon at 2.37 eV. By axis, the lowest plasmons are: 2.31 eV (a zero at 0.35 eV is too damped) across c and 2.64 eV (a zero at 0.36 eV is too damped) along c.", "Up to 8 eV, the mean ε₂ of the transitions between bands has local peaks of 22 at 0.6 eV and 1.4 at 5.0 eV. It is already over 1 at 0.3 eV, the lowest energy that is looked at, so no onset is given. But it falls under 1 higher up. Counting only energies below 5 eV, it stays there longest from 2.93 eV, and that stretch ends at 4.37 eV. It is over 1 at the plasmon, so no clear window, in which it would stay under 1, opens there.", "At 633 nm, depending on the polarisation, it reflects 35% across c and 42% along c, a contrast of 7 points.", "Between 0.5 and 5 eV, a small sphere of it in water absorbs with its most prominent peak at 2.04 eV, where its cross-section for each volume is 47 μm² per μm³ and ε is −1.9 + 3.1i for the polarisation that absorbs most. The sphere's plasmon needs ε₁ near −3.5 and a small ε₂.", "From 2.31 eV to 2.64 eV, ε₁ is negative for one polarisation and positive for another, and that is the widest of several such stretches. But to count as hyperbolic it has to be larger in size than ε₂ in both, and no such range is 0.05 eV wide. Within that stretch it comes nearest at 2.39 eV, where ε is 0.39 + 1.4i across c and −0.53 + 1.9i along c.", "The remaining notes are on the crystal's structure and ground state.", "In our runs, under 1% of the halogen-rich crystals that began from a measured structure were metals without moments. So the real crystal may distort, split its valences or take moments, and have a gap, though HSE06 seldom opened one in such a metal's own structure."]}, "run_times": {"this_property": ["r²SCAN+rVV10 single point with independent-particle optics (15 atoms, 144 k-points, 199 bands, k·p interpolation between the k-points): 22 s on 16 vCPUs (AMD EPYC)."]}}